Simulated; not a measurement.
{"formula": "Y2Rh4Zn2B", "space_group": "I4/mmm", "property": "relaxed structure and formation energy", "method": {"name": "r²SCAN", "program": "dft", "known_error": "On alloys and other crystals with few anions or none in our tests, it missed measured formation enthalpies by 0.05 eV per atom and volumes by 1.5% on average. Its competing phases and elements may have used any of our builds. Put on one zero, their energies agreed within 0.13 meV per atom in nine of ten, but about one magnetic run in fifty ended in another state."}, "notes": ["A learned potential took the relaxation's first steps, and DFT finished it. No distortion of lower symmetry was looked for, except any that an order of spins or orbitals brings, so the crystal may be unstable against one.", "The hull is built from a list of measured and predicted phases of these elements, in the same method. Most of those were relaxed by a learned potential and then loosely by DFT, which in a few left the potential's cell as it was.", "In our tests the cohesive energies of 22 transition metals missed by 0.4 eV per atom on average, and a compound carries its elements' errors in proportion.", "The states at the Fermi level are averaged over about 0.1 eV.", "Our list of phases has no other structure of this formula, so none was compared."], "structure": {"cell": {"a": 6.026, "c": 7.689}, "sites": [["Y", "4d", 0, 0.5, 0.25], ["Rh", "8h", 0.2456, 0.2456, 0], ["Zn", "4e", 0, 0, 0.2989], ["B", "2a", 0, 0, 0]], "relaxed_in": "r²SCAN", "before_relaxation": {"source": "a calculated one from the Alexandria database", "space_group": "I4/mmm", "cell": {"a": 6.059, "c": 7.806}, "sites": [["Y", "4d", 0, 0.5, 0.25], ["Rh", "8h", 0.246, 0.246, 0], ["Zn", "4e", 0, 0, 0.2946], ["B", "2a", 0, 0, 0]]}}, "values": {"formation_energy_eV_per_atom": -0.711, "energy_above_hull_meV_per_atom": 37, "cohesive_energy_eV_per_atom": 5.06, "band_gap_eV": 0.0, "states_at_fermi_level_per_eV_per_atom": 0.44, "unenhanced_sommerfeld_coefficient_mJ_per_K2_per_mol_of_atoms": 1.03, "density_g_per_cm3": 8.69, "volume_Å3_per_atom": 15.51, "magnetic_order": "none", "dimensions_of_bonding": 3, "is_polar": false, "nearest_neighbours_Å": {"Rh–B": 2.09, "Zn–B": 2.3, "Y–Rh": 2.87}, "neighbours": {"Y": "8 Rh at 2.87 Å and 4 Zn at 3.04 Å [cuboctahedron]", "Rh": "1 B at 2.09 Å, 2 Zn at 2.66 Å, 4 Y at 2.87 Å and 4 Rh (2 at 2.96 and 2 at 3.07 Å)", "Zn": "1 B at 2.30 Å, 4 Rh at 2.66 Å and 4 Y at 3.04 Å", "B": "4 Rh at 2.09 Å and 2 Zn at 2.30 Å [BRh₄Zn₂ octahedron, uneven bonds]"}, "shortest_distances_of_other_pairs_Å": {"Zn–Zn": 3.09, "Y–Y": 3.84}, "lowest_mixture_of_other_formulas": [{"formula": "Y2Rh5ZnB2", "space_group": "P4/mbm", "share_of_atoms": 0.37, "formation_energy_eV_per_atom": -0.797, "structure_is_from": "Alexandria"}, {"formula": "YRhZn", "space_group": "Pnma", "share_of_atoms": 0.222, "formation_energy_eV_per_atom": -0.753, "structure_is_from": "the Materials Project"}, {"formula": "YRh2Zn3", "space_group": "P6/mmm", "share_of_atoms": 0.222, "formation_energy_eV_per_atom": -0.592, "structure_is_from": "OQMD"}, {"formula": "YRh3B", "space_group": "Pm-3m", "share_of_atoms": 0.185, "formation_energy_eV_per_atom": -0.828, "structure_is_from": "the Materials Project"}], "energy_above_that_mixture_meV_per_atom": 37}, "notes_on_the_results": {"notes": ["The formation energy is relative to hcp Y (ferromagnetic in r²SCAN, unlike the real metal; the moments lower that metal by about 40 meV per Y atom), fcc Rh, hcp Zn and α-rhombohedral B.", "No lower state came from starting with parallel spins."]}, "run_times": {"relaxation_and_ground_state": ["The learned potential PET-MAD, first guess at the structure, which DFT may not use (9 atoms): 10 s on 4 vCPUs (AMD EPYC).", "r²SCAN single point, 5 runs (9 atoms): from 5 s (6×6×6 k-mesh, light settings) to 12 s (9×9×9 k-mesh) on 4 vCPUs (AMD EPYC), summing to 44 s.", "r²SCAN relaxation (9 atoms, 7×7×7 k-mesh, 6 steps): 8 s on 16 vCPUs (AMD EPYC).", "r²SCAN single point with band energies (9 atoms, 7×7×7 k-mesh, bands at 150 k-points): 7 s on 16 vCPUs (AMD EPYC).", "Together these used 7.6 vCPU-minutes."]}}